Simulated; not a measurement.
{"formula": "BaF2", "space_group": "Fm-3m", "property": "the elastic constants, and the bulk, shear and Young's moduli", "method": {"name": "small strains, starting from the crystal as relaxed in revTPSS", "program": "VASP 6.6.1", "run_in": "revTPSS", "as_run": ["VASP strained the relaxed crystal, in revTPSS."], "in_general": "The cell is strained slightly along each independent direction, its atoms are relaxed, and the elastic constants are read from the stresses, in the ground state's own method and magnetic order. The moduli are Hill's means for a dense polycrystal at 0 K. They say how a perfect crystal gives at first, and nothing of when it yields or breaks. Our DFT code, VASP or ABINIT gives the forces and stresses, and our own scripts fit the constants to them. Outside our DFT code they also relax the atoms, and they correct VASP's stress for its cutoff."}, "notes": ["VASP strained the relaxed crystal, in revTPSS."], "structure": {"cell": {"a": 6.207}, "sites": [["Ba", "4a", 0, 0, 0], ["F", "8c", 0.25, 0.25, 0.25]], "relaxed_in": "revTPSS", "starting_structure": "a measured one from the Crystallography Open Database"}, "values": {"bulk_modulus_in_GPa": 56, "shear_modulus_in_GPa": 25, "Young's_modulus_in_GPa": 65}, "notes_on_the_results": {"notes": ["Elastic constants in GPa (atoms relaxed under strains of about 1%): C₁₁ = 89.4, C₁₂ = 39.9, C₄₄ = 25.0.", "A polycrystal, by Hill's mean: bulk modulus 56.4 GPa, shear modulus 24.9 GPa, Young's modulus 65.1 GPa, Poisson's ratio 0.31."]}, "run_times": {"this_calculation": ["The learned potential PET-OMat, finite-difference Hessian to precondition DFT's relaxation, 2 runs (3 atoms): 9 to 10 s each on 4 vCPUs (Intel Xeon).", "VASP, revTPSS relaxation in a fixed cell for the elastic constants, 2 runs (3 atoms, 7×7×7 k-mesh, 3 steps): 1.8 to 2.0 min each on 4 vCPUs (AMD EPYC).", "Together these used 16 vCPU-minutes."]}}